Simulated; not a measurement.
{"formula": "HfZrO4", "space_group": "P4/nbm", "property": "large polarons", "method": {"name": "r²SCAN, by Fröhlich's model and Feynman's solution of it, from the band masses, the Born charges and the vibrations at Γ", "program": "dft", "known_error": "In our tests on six simple semiconductors and halides, the electrons' coupling lay within 20% of the value that follows from measurements in five (listed by Devreese, arXiv:cond-mat/0004497) and was half of it in CuCl (whose measured phonon we took from memory), and holes, edges of d or f bands and compounds of Pb, Bi or Po weren't tested."}, "notes": ["Spin–orbit coupling is left out. Where an edge is made of the levels of Hf, other than s levels, it can change that carrier's mass severalfold, and the other values change with the mass.", "Masses are in electron masses, at the polar phonons' energy from each band edge, and α is the Fröhlich coupling. The model leaves out short-range forces, which can trap a carrier whatever its α.", "Here k is in the reciprocal vectors of the cell that is given.", "The remaining notes are on the crystal's structure and ground state.", "The gap in r²SCAN is typically 20 to 30% too narrow, by our tests."], "caution": "Some of these results are doubtful; see the notes after them.", "structure": {"origin_choice": 2, "cell": {"a": 5.111, "c": 5.081}, "sites": [["Hf", "2a", 0.25, 0.25, 0], ["Zr", "2d", 0.75, 0.25, 0.5], ["O", "8m", 0.0308, 0.9692, 0.243]], "relaxed_in": "r²SCAN", "starting_structure": "a calculated one from the Alexandria database"}, "values": {"electron_frohlich_coupling": null, "electron_polaron_binding_meV": null, "electron_polaron_mass_m_e": null, "hole_frohlich_coupling": null, "hole_polaron_binding_meV": null, "hole_polaron_mass_m_e": null, "mean_longitudinal_polar_phonon_meV": null}, "ground_state": {"method": "r²SCAN", "program": "dft", "energy_above_hull_meV_per_atom": 49, "magnetic_order": "none"}, "notes_on_the_results": {"notes": ["A vibration at Γ is imaginary, at 140i cm⁻¹, so the crystal would distort. That vibration's kinetic energy is 100% O.", "ε∞ is 4.96. What follows is for the undistorted crystal, and leaves out any vibration that stays imaginary with the long wave's own field. By the others, 1/ε∞ − 1/ε₀, as a mean over directions, is 0.172. The longitudinal polar modes that screen most lie between 37 and 88 meV. Of all this, only ε∞ counts as a value.", "Electrons, at Γ: the conductivity mass is 0.89, and α uses ⟨√m⟩² = 0.89. Summed over the polar modes, α is 2.24, and with a mean phonon of 74 meV the length √(ħ/2mω) is 7.6 Å. The polaron is bound by 170 meV, and its mass is 1.4. None of these numbers for the electrons counts as a value, since the crystal would distort.", "Holes, at a point near k = (0.48, 0.05, 0.07): the conductivity mass is 2.6, and α uses ⟨√m⟩² = 3.5. Summed over the polar modes, α is 4.41, and with a mean phonon of 74 meV the length √(ħ/2mω) is 3.9 Å. The polaron is bound by 347 meV, and its mass is 17. With the band's anisotropy, the coupling is taken to add to the polaron's mass as α = 5.94 would in a round band. By direction and band, the masses run from about 1.4 to 17 or more, so one mass stands for them only roughly. The polaron's mass is unsure, since at so strong a coupling it rises steeply with any error in α, and the carrier may trap itself. None of these numbers for the holes counts as a value, since the crystal would distort, and since in r²SCAN another valley at a point near k = (0.07, 0.07, 0.1), or a flat stretch of the band, lies within 0.05 eV of their edge, and the model leaves that out.", "The remaining notes are on the crystal's structure and ground state.", "Another structure of this formula, one from the Materials Project in space group I4_1md, lies 11 meV per atom below the crystal."]}, "run_times": {"this_property": ["r²SCAN DFPT Γ-point phonons, permittivity and Born charges with their ground state (12 atoms, 5×5×5 k-mesh, further k-points of its own for the field's response): 19 s on 16 vCPUs (AMD EPYC).", "r²SCAN single point with band energies, 4 runs (12 atoms, 5×5×5 k-mesh): from 7 s (bands at 1 k-point) to 11 s (bands at 49 k-points) on 4 vCPUs (AMD EPYC), summing to 35 s.", "r²SCAN single point with band energies (12 atoms, 5×5×5 k-mesh, bands at 393 k-points): 10 s on 16 vCPUs (AMD EPYC).", "Together these used 10 vCPU-minutes."]}}